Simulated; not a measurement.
{"formula": "CuNiPdO4", "space_group": "Imma", "property": "magnetic ordering temperature, exchange couplings and magnons", "method": {"name": "r²SCAN linear response, with a classical Monte Carlo", "program": "The DFT code and UppASD 6.0.2", "known_error": "On insulators it came within a fifth of the measured ordering temperature for 10 of 16 in our first test, but within a quarter for only 3 of 11 in a second, where it gave 0.5 to 5 times the measured one."}, "notes": ["These values belong to the calculated collinear order, which may well not be the real one, and another order would have others.", "The spins are turned slightly, with all the electrons free to relax, and the energy is mapped on E = −Σ J e·e over pairs of unit vectors, so a positive J favours parallel spins.", "The response is on a k-mesh of 450 points, with 292 empty bands and a smearing of 0.1 eV.", "The response leaves out the U with which the crystal was relaxed.", "The Curie–Weiss temperature is much rougher than an ordering temperature, and can have the wrong sign where couplings compete.", "The remaining notes are on the crystal's structure and ground state.", "In our tests on ten oxides and oxychlorides of divalent Cu, the gap in r²SCAN with a U missed measured ones by 0.4 eV on average, and was from 1.0 too narrow to 0.4 too wide.", "r²SCAN+U can choose the wrong magnetic order, or give one to a crystal that really has none.", "Where Cu is beyond divalent, the gap and the moments can be false: r²SCAN with a U gave both to LaCuO₃, whose films are paramagnetic metals (Wang et al., arXiv:2504.07369, 2025)."], "caution": "Some of these results are doubtful; see the notes after them.", "structure": {"cell": {"a": 5.859, "b": 5.893, "c": 8.71}, "sites": [["Cu", "4e", 0, 0.25, 0.6455], ["Ni", "4c", 0.25, 0.25, 0.25], ["Pd", "4a", 0, 0, 0], ["O", "8h", 0, 0.0124, 0.2295], ["O", "8i", 0.233, 0.25, 0.0125]], "relaxed_in": "r²SCAN+U (U = 3 eV on Cu and 2.4 eV on Ni)", "starting_structure": "a calculated one from the Alexandria database"}, "values": {"neel_temperature_K": null}, "ground_state": {"method": "r²SCAN+U", "program": "dft", "energy_above_hull_meV_per_atom": 25, "magnetic_order": "antiferromagnetic", "kind_of_order_is_decided_in_this_method": false}, "notes_on_the_results": {"notes": ["Since this calculation closes the gap, none of the figures below is given as a value.", "In this calculation it is a metal, although the ground state has a gap, so what follows are a metal's couplings and may be far from the insulator's. Its spins are Cu 0.54 and Ni 1.53 μB, with what they induce around them.", "The chief couplings in meV, each with the first atom's number of such neighbours and how their spins lie: Ni–Ni −2.3 (2 at 2.93 Å, parallel), +2.2 (2 at 5.86 Å, parallel), +0.6 (4 at 6.02 Å, opposed), −0.4 (4 at 6.02 Å, opposed); Cu–Ni −16.5 (4 at 3.41 Å, opposed), −0.46 (2 at 3.74 Å, parallel); Cu–Cu +3.7 (2 at 3.45 Å, parallel), +0.29 (2 at 3.89 Å, opposed). They are chosen by strength, number and nearness, and the strongest left out is Ni–Ni +0.9 (2 at 5.89 Å, parallel).", "All of one atom's couplings add up to: Cu +68.4, Ni +65.6 meV. In such a sum each counts as positive where it favours this order. The model fades them out between 7 and 14 Å, and each sum is of the faded ones, though the chief couplings are given whole. In the model, parallel spins lie 65 meV per spin above this order, with the structure held.", "Cooled in UppASD, the model ends in another collinear order, 2.6 meV per spin below this order. That gain is 7.1% of the cooled state's energy. In that state the Cu–Ni pairs at 5.46 Å that are parallel in this order have a mean cosine of −1.00, and the Ni–Ni pairs at 6.02 Å that are opposed in this order have a mean cosine of +1.00.", "In a classical Monte Carlo (UppASD) the cooled state orders at 172 K, against 279 K in mean field. That state isn't the collinear order that was calculated. Pairs with the small moments of Cu carry 90% of the couplings. Such moments change their size as they turn, which the model leaves out, so the temperatures are rough. The Curie–Weiss temperature is −152 K.", "The remaining notes are on the crystal's structure and ground state.", "The magnetic order is undecided, since the lowest states are too close to rank with confidence."]}, "run_times": {"this_property": ["r²SCAN single point (28 atoms, 75 k-points, spin-polarised, light settings): 24 s on 16 vCPUs (AMD EPYC).", "r²SCAN single point with exchange couplings (28 atoms, 450 k-points, spin-polarised): 2.1 h on 32 vCPUs (AMD EPYC).", "UppASD, classical Heisenberg Monte Carlo temperature scan with the model's ground state (8 spins and 1,252 couplings per cell, supercells of some thousands of spins): 80 s on 16 vCPUs (AMD EPYC).", "Together these used 68 vCPU-hours."]}}